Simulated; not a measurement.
{"formula": "NbSI", "space_group": "F-43m", "property": "Bader charges", "method": {"name": "r²SCAN+rVV10, with Bader's analysis of the density", "program": "our DFT code", "known_error": "In our tests on over 100 crystals, our DFT code's and VASP's mean charges of an element differed by 0.01 e in the median, and by about 0.3 e at most, in perchlorates, where our DFT code's match a calculation with all the electrons."}, "notes": ["A Bader charge is not an oxidation state: in a salt it's usually smaller, and in an alloy it also counts how the atoms share the space.", "Our own script averages the atoms' charges, and gives any maximum of the density on a bond between two like atoms of a non-metal or metalloid to those atoms.", "Electrons between the atoms, as in an electride, count as an atom's unless the density has a maximum there.", "The values leave out spin–orbit coupling.", "The remaining notes are on the crystal's structure and ground state.", "Without a U, r²SCAN+rVV10 can turn an insulating oxide or halide with moments into a metal.", "r²SCAN+rVV10 can give a metal moments that are too large, or that the real one lacks, and can choose the wrong order."], "caution": "The crystal's structure or ground state is in some doubt; see the notes after the results.", "values": {"mean_charges_e": {"Nb": 1.45, "S": -0.95, "I": -0.5}, "mean_basin_volumes_Å3": {"Nb": 14.2, "S": 26.6, "I": 35.7}}, "structure": {"cell": {"a": 10.695}, "sites": [["Nb", "16e", 0.0971, 0.0971, 0.0971], ["S", "16e", 0.8746, 0.8746, 0.8746], ["I", "16e", 0.3746, 0.3746, 0.3746]], "relaxed_in": "r²SCAN+rVV10", "starting_structure": "a calculated one from the Materials Project"}, "ground_state": {"method": "r²SCAN+rVV10", "program": "our DFT code", "energy_above_hull_meV_per_atom": 27, "magnetic_order": "ferromagnetic", "kind_of_order_is_decided_in_this_method": false}, "notes_on_the_results": {"notes": ["The remaining notes are on the crystal's structure and ground state.", "The magnetic order is undecided, since the lowest states are too close to rank with confidence.", "A distortion to a lower symmetry strains the crystal by up to 0.4% and shifts atoms by up to 0.03 Å, which is averaged out in the structure that is given.", "Spin–orbit coupling takes the ground state's density of states at the Fermi level from 0.71 to 0.34 per eV per atom. So large a change may come from a sharp peak, and is then unreliable."]}, "run_times": {"this_property": ["Our DFT code, r²SCAN+rVV10 single point with Bader charges (12 atoms, 7×7×7 k-mesh, spin-polarised): 73 s on 16 vCPUs (Intel Xeon)."]}}